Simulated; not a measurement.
{"formula": "CeNiSn3", "space_group": "Cmmm", "property": "magnetic ground state among collinear orders", "method": {"name": "r²SCAN", "program": "dft", "known_error": "On compounds of Ce, Yb and the actinides in our tests, it told rightly whether a magnet has a net moment or is an antiferromagnet in 29 of 41, and gave moments to 30 of 43 that have no magnetic order. Its competing phases and elements may have used any of our builds. Put on one zero, their energies agreed within 0.13 meV per atom in nine of ten, but about one magnetic run in fifty ended in another state."}, "notes": ["The moments are spins alone, and a site's is that within a sphere whose radius is about 0.4 of its atom's shortest bond.", "The values with spin–orbit coupling rest on a further run, with no atom moved and the spins started along c. All the others leave it out. A small change in Ce's spin doesn't show that the coupling matters little.", "r²SCAN leaves the 4f electron of trivalent Ce at the Fermi level, which can make an insulator a metal. A partly filled 4f shell has several states in r²SCAN, and a calculation can end in one that is up to 0.1 eV per atom above the lowest.", "r²SCAN can give a metal moments that are too large, or that the real one lacks, and can choose the wrong order.", "The moment on Ce is the spin alone, without the orbital moment, which opposes the spin and is usually larger."], "caution": "Some of these results are doubtful; see the notes after them.", "values": {"magnetic_order": "antiferromagnetic", "kind_of_order_is_decided_in_this_method": true, "net_moment_μB_per_formula_unit": 0.0, "site_moments_μB": {"Ce": [1.04, -1.04]}, "with_spin_orbit": {"sizes_of_spin_moments_μB": {"Ce": 1.02}}, "without_it_on_the_same_k_points": {"sizes_of_spin_moments_μB": {"Ce": 1.04}}, "list_of_orders": [{"order": "spins opposed in 3/4 of the Ce–Ce pairs at 4.48 Å, all at 4.50 Å and none at 8.05 Å", "energy_meV_per_magnetic_atom": -3.7}, {"order": "the ground state's order (spins opposed in 1/4 of the Ce–Ce pairs at 4.48 Å, all at 4.50 Å and none at 8.05 Å)", "energy_meV_per_magnetic_atom": -0.6}, {"order": "spins opposed in 1/4 of the Ce–Ce pairs at 4.48 Å, all at 4.50 Å and all at 8.05 Å", "energy_meV_per_magnetic_atom": -0.3}, {"order": "parallel spins", "energy_meV_per_magnetic_atom": 0}, {"order": "spins opposed in all of the Ce–Ce pairs at 4.48 Å, none at 4.50 Å and all at 8.05 Å", "energy_meV_per_magnetic_atom": 0.8}]}, "structure": {"cell": {"a": 4.506, "b": 23.83, "c": 4.478}, "sites": [["Ce", "4i", 0, 0.1682, 0], ["Ni", "4j", 0, 0.3895, 0.5], ["Sn", "4i", 0, 0.4401, 0], ["Sn", "4j", 0, 0.0601, 0.5], ["Sn", "4j", 0, 0.286, 0.5]], "relaxed_in": "r²SCAN", "starting_structure": "a calculated one from the Open Quantum Materials Database"}, "ground_state": {"method": "r²SCAN", "program": "dft", "energy_above_hull_meV_per_atom": 0}, "notes_on_the_results": {"notes": ["By their coarse meshes of k-points, the list's energies can be several meV off.", "Spins are parallel out to 4.48 Å, and opposed in 3/4 of the Ce–Ce pairs at 4.50 Å and in 3/4 at 6.35 Å. The spins form (110) layers 1.5 to 2.9 Å apart, two up and two down.", "This is the lowest state found from 13 collinear starts. The list's distances and energies, per Ce, are from rougher runs with fewer k-points, on the structure relaxed from parallel spins. With the two compared states relaxed and with the full k-points, this state lies 24 meV per Ce below parallel spins. The order that is lowest in the list ends 0.2 meV per Ce above this one. The list leaves out further states, from 0.0 up."]}}